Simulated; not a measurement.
{"formula": "YAgCr2O8", "space_group": "I-4", "property": "relaxed structure and formation energy", "method": {"name": "r²SCAN", "program": "dft", "known_error": "On oxides and halides in our tests, it missed measured formation enthalpies by 0.07 eV per atom and volumes by 1% on average. Its competing phases and elements may have used any of our builds. Put on one zero, their energies agreed within 0.13 meV per atom in nine of ten, but about one magnetic run in fifty ended in another state."}, "notes": ["A learned potential took the relaxation's first steps, and DFT finished it. No distortion of lower symmetry was looked for, except any that an order of spins or orbitals brings, so the crystal may be unstable against one.", "The hull is built from a list of measured and predicted phases of these elements, in the same method. Most of those were relaxed by a learned potential and then loosely by DFT, which in a few left the potential's cell as it was.", "In our tests the cohesive energies of 22 transition metals missed by 0.4 eV per atom on average, and a compound carries its elements' errors in proportion.", "A label such as Cr1 counts that element's sites, in the structure's order.", "Our list of phases has no other structure of this formula, so none was compared.", "The gap in r²SCAN is typically 20 to 30% too narrow, by our tests."], "values": {"formation_energy_eV_per_atom": -2.098, "energy_above_hull_meV_per_atom": 7, "cohesive_energy_eV_per_atom": 5.16, "band_gap_eV": 1.44, "gap_is_direct": false, "least_direct_gap_eV": 1.63, "density_g_per_cm3": 4.94, "volume_Å3_per_atom": 12.0, "magnetic_order": "none", "dimensions_of_bonding": 3, "is_polar": false, "nearest_neighbours_Å": {"Cr–O": 1.65, "Y–O": 2.39, "Ag–O": 2.46}, "neighbours": {"Ag": "8 O (4 at 2.46 and 4 at 2.49 Å) [AgO₈ triangular dodecahedron]", "Y": "8 O at 2.39 Å [YO₈ triangular dodecahedron]", "Cr1": "4 O at 1.65 Å [CrO₄ tetrahedron]", "Cr2": "4 O at 1.65 Å [CrO₄ tetrahedron, angles 106 to 117°]", "O1": "1 Cr at 1.65 Å, 1 Y at 2.39 Å and 1 Ag at 2.49 Å", "O2": "1 Cr at 1.65 Å, 1 Y at 2.39 Å and 1 Ag at 2.46 Å"}, "shortest_distances_of_other_pairs_Å": {"Ag–Cr": 3.55, "Y–Cr": 3.55, "Ag–Y": 3.8, "Cr–Cr": 3.8}, "lowest_mixture_of_other_formulas": [{"formula": "Y2Cr3O12", "space_group": "Pba2", "share_of_atoms": 0.708, "formation_energy_eV_per_atom": -2.49, "structure_is_by_analogy": true}, {"formula": "Ag2CrO4", "space_group": "Pnma", "share_of_atoms": 0.292, "formation_energy_eV_per_atom": -1.17, "structure_is_from": "the Materials Project"}], "energy_above_that_mixture_meV_per_atom": 7}, "structure": {"cell": {"a": 5.024, "c": 11.407}, "sites": [["Ag", "2a", 0, 0, 0], ["Y", "2c", 0, 0.5, 0.25], ["Cr", "2b", 0, 0, 0.5], ["Cr", "2d", 0, 0.5, 0.75], ["O", "8g", 0.12, 0.2427, 0.4178], ["O", "8g", 0.1363, 0.7453, 0.8254]], "relaxed_in": "r²SCAN", "before_relaxation": {"source": "a calculated one, made by putting other elements into a structure from the Materials Project or the Crystallography Open Database and relaxing it with the learned potential PET-OMat", "space_group": "I-4", "cell": {"a": 5.068, "c": 11.657}, "sites": [["Ag", "2a", 0, 0, 0], ["Y", "2c", 0, 0.5, 0.25], ["Cr", "2b", 0, 0, 0.5], ["Cr", "2d", 0, 0.5, 0.75], ["O", "8g", 0.1186, 0.2435, 0.4181], ["O", "8g", 0.1371, 0.7475, 0.8237]]}}, "notes_on_the_results": {"notes": ["Through its 8 O, Ag shares edges with 4 Y, and corners with 8 Cr. Through its 8 O, Y shares edges with 4 Ag, and corners with 8 Cr. Through its 4 O, each Cr shares corners with 4 Ag and 4 Y.", "The formation energy is relative to fcc Ag, hcp Y (ferromagnetic in r²SCAN, unlike the real metal; the moments lower that metal by about 40 meV per Y atom), antiferromagnetic bcc Cr and O₂ molecules.", "No moments survive from a start with parallel spins.", "The band gap is indirect, from the zone-boundary point k = (0.5, 0, 0.5) to a point near k = (0, 0, 0.22). The least direct gap lies at a point near k = (0, 0, 0.44). Here k is in the reciprocal axes of the conventional cell."]}, "run_times": {"relaxation_and_ground_state": ["r²SCAN single point, 2 runs (12 atoms): 18 s (75 k-points, spin-polarised) and 19 s (256 k-points) on 4 vCPUs (AMD EPYC).", "r²SCAN relaxation (12 atoms, 75 k-points, 5 steps): 15 s on 4 vCPUs (AMD EPYC).", "r²SCAN single point with band energies, 3 runs (12 atoms, 75 k-points): from 7 s (bands at 6 k-points) to 22 s (bands at 80 k-points) on 4 vCPUs (AMD EPYC), summing to 41 s.", "Together these used 6.2 vCPU-minutes."]}}